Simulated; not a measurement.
{"formula": "SrLuSi4N7", "space_group": "P6_3mc", "property": "spin–orbit splittings at the band edges", "method": {"name": "r²SCAN with spin–orbit coupling", "program": "dft", "known_error": "In our tests on 11 semiconductors with no atom heavier than tellurium, r²SCAN's split-off energies were typically 5% under the measured ones (in Carrier and Wei, arXiv:cond-mat/0403409), while its gaps are usually too narrow, and its spin splittings have had only one test against measurement (Sakano et al., arXiv:1205.3005)."}, "notes": ["The bands, and so the gap, were made self-consistent with spin–orbit coupling, with no atom moved.", "The remaining notes are on the crystal's structure and ground state.", "The gap in r²SCAN is typically 20 to 30% too narrow, by our tests."], "values": {"r²SCAN_gap_without_the_coupling_eV": 3.58, "r²SCAN_gap_with_the_coupling_eV": 3.57, "valence_top_at": "M", "conduction_bottom_at": "Γ", "valence_spin_splitting_meV": 0, "valence_spin_splitting_coefficient_α_eV_Å": "under 0.05", "conduction_spin_splitting_meV": 0, "conduction_spin_splitting_coefficient_α_eV_Å": "under 0.05"}, "structure": {"cell": {"a": 5.975, "c": 9.732}, "sites": [["Sr", "2b", "1/3", "2/3", 0], ["Lu", "2b", "1/3", "2/3", 0.3711], ["Si", "2a", 0, 0, 0.4468], ["Si", "6c", 0.1737, 0.8263, 0.6808], ["N", "2a", 0, 0, 0.2556], ["N", "6c", 0.1544, 0.8456, 0.5064], ["N", "6c", 0.4896, 0.5104, 0.7346]], "relaxed_in": "r²SCAN", "starting_structure": "a guess, made by putting other elements into another crystal's structure, and relaxing or resizing it with learned potentials"}, "ground_state": {"method": "r²SCAN", "program": "dft", "energy_above_hull_meV_per_atom": 0, "magnetic_order": "none"}, "notes_on_the_results": {"notes": ["Without the coupling, the conduction edge at Γ has three levels within 51 meV. With it, the second pair of levels there lies 44 meV higher than the first, and the third 58 meV higher. The closest fit to one threefold level has a split-off energy of 18 meV. That doesn't count as a value, since unrelated levels can fit so small an energy by chance.", "Without the coupling, the valence edge isn't a threefold level that lies clear of the other bands, so it gets no split-off energy.", "Spins at the valence edge: the band's two branches lie within 1 meV of each other. Near M they have no splitting that is linear in k, or one with a coefficient under 0.05 eV Å. The fit gives about 0.015, which is too small to be resolved here.", "Spins at the conduction edge: the band's two branches lie within 1 meV of each other. Near Γ they have no splitting that is linear in k, or one with a coefficient under 0.05 eV Å. The fit gives about 0.033, which is too small to be resolved here."]}, "run_times": {"this_property": ["r²SCAN+SOC single point with band energies (26 atoms, 48 k-points, with a search for the band edges over many further k-points): 39 s on 16 vCPUs (AMD EPYC)."]}}